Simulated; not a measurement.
{"formula": "OsP2", "space_group": "Pnnm", "property": "relaxed structure and ground state", "method": {"name": "rev-vdW-DF2", "program": "VASP 6.6.1", "in_general": "The crystal is relaxed with density functional theory in VASP, a plane-wave PAW code, using rev-vdW-DF2, a nonlocal van der Waals functional, with spin. DFT starts from a learned potential's guess (PET-MAD or PET-OMat) where that lies near the starting structure, and from the starting structure too where the guess goes far. A few collinear magnetic orders are tried wherever a moment survives, and the relaxation keeps the starting symmetry unless such an order lowers it. All this is at 0 K, for perfectly ordered crystals, without zero-point energy, spin–orbit coupling or a Hubbard U. VASP gives the energies, forces and stresses, and our own optimiser moves the atoms and the cell, with the stress corrected for the finite cutoff."}, "structure": {"cell": {"a": 5.124, "b": 5.927, "c": 2.939}, "sites": [["Os", "2a", 0, 0, 0], ["P", "4g", 0.1627, 0.3719, 0]], "relaxed_in": "rev-vdW-DF2", "starting_structure": "a measured one from the Crystallography Open Database", "before_relaxation": {"space_group": "Pnnm", "cell": {"a": 5.101, "b": 5.902, "c": 2.918}, "sites": [["Os", "2a", 0, 0, 0], ["P", "4g", 0.1634, 0.3723, 0]]}}, "values": {"volume_Å3_per_atom": 14.88, "density_g_per_cm3": 9.38, "formation_energy_eV_per_atom": -0.541, "band_gap_eV": 0.76, "least_direct_gap_eV": 1.08, "magnetic_order": "none"}, "measured": ["Measured at an unlisted temperature: a = 5.101 Å, b = 5.902 Å and c = 2.918 Å (Acta Chemica Scandinavica A 31, 253, 1977; COD 9009916). The relaxed volume is 1.6% larger. In the measured cell, the relaxed fractional coordinates put every atom within 0.01 Å of its measured place."], "notes_on_the_results": {"notes": ["Relaxed OsP₂: space group Pnnm, 6 atoms in the primitive cell, 14.88 Å³ per atom, 9.38 g/cm³", "Neighbours: Os has 6 P (2 at 2.36 and 4 at 2.39 Å) and 2 Os at 2.94 Å [OsP₆ octahedron, angles 76 to 104°]. P has 1 P at 2.26 Å and 3 Os (1 at 2.36 and 2 at 2.39 Å).", "Formation energy: −0.541 eV per atom, from hcp Os (space group P6_3/mmc) and black P (space group Cmce; measured enthalpies start from red P or else from white P, which lies higher).", "Magnetism: no moments survive from a start with parallel spins.", "Band gap (rev-vdW-DF2): 0.76 eV, indirect, from a point near k = (0, 0.37, 0.19) to a point near k = (0, 0, 0.17). The least direct gap is 1.08 eV, at a point near k = (0, 0, 0.07). Here k is in the reciprocal axes of the conventional cell."]}, "run_times": {"this_calculation": ["The learned potential PET-MAD, first guess at the structure, which DFT may not use (6 atoms): 11 s on 4 vCPUs (AMD EPYC).", "VASP, rev-vdW-DF2 single point, 2 runs (6 atoms): 16 s (54 k-points, spin-polarised, light settings) and 33 s (224 k-points) on 16 vCPUs.", "The learned potential PET-OMat, finite-difference Hessian to precondition DFT's relaxation (6 atoms): 13 s on 4 vCPUs (AMD EPYC).", "VASP, rev-vdW-DF2 relaxation (6 atoms, 54 k-points, 4 steps): 61 s on 16 vCPUs (AMD EPYC).", "VASP, rev-vdW-DF2 single point with band energies (6 atoms, 224 k-points, bands at 295 k-points): 72 s on 16 vCPUs (AMD EPYC).", "Together these used 50 vCPU-minutes."]}}